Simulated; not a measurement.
{"formula": "Fe2Al5", "space_group": "P6_3/mmc", "property": "Bader charges", "method": {"name": "r²SCAN, with Bader's analysis of the density", "program": "our DFT code", "known_error": "In our tests on over 100 crystals, our DFT code's and VASP's mean charges of an element differed by 0.01 e in the median, and by about 0.3 e at most, in perchlorates, where our DFT code's match a calculation with all the electrons."}, "notes": ["Sites are numbered by element in the order of the structure's list, and are given only where an element's atoms differ by 0.05 e or more.", "A Bader charge is not an oxidation state: in a salt it's usually smaller, and in an alloy it also counts how the atoms share the space.", "Our own script averages the atoms' charges, and gives any maximum of the density on a bond between two like atoms of a non-metal or metalloid to those atoms.", "Electrons between the atoms, as in an electride, count as an atom's unless the density has a maximum there.", "The remaining notes are on the crystal's structure and ground state.", "r²SCAN puts the magnetic metals Cr, Fe and Co too low in energy beside many of their compounds, so one that has been made can seem unstable, most of all where that element is among its competing phases.", "r²SCAN can give a metal moments that are too large, or that the real one lacks, and can choose the wrong order."], "values": {"mean_charges_e": {"Fe": -3.22, "Al": 1.29}, "charges_of_unlike_sites_e": {"Fe1": -4.53, "Fe2": -2.78, "Al1": 1.3, "Al2": 1.34, "Al3": 1.26}, "mean_basin_volumes_Å3": {"Fe": 25.4, "Al": 9.3}}, "structure": {"cell": {"a": 7.599, "c": 7.802}, "sites": [["Fe", "2c", "1/3", "2/3", 0.25], ["Fe", "6h", 0.8792, 0.7584, 0.25], ["Al", "2a", 0, 0, 0], ["Al", "6h", 0.5319, 0.0638, 0.25], ["Al", "12k", 0.1981, 0.3962, 0.0514]], "relaxed_in": "r²SCAN", "starting_structure": "a guess, made by putting other elements into another crystal's structure, and relaxing or resizing it with learned potentials"}, "ground_state": {"method": "r²SCAN", "program": "our DFT code", "energy_above_hull_meV_per_atom": 14, "magnetic_order": "antiferromagnetic"}, "run_times": {"this_property": ["Our DFT code, r²SCAN single point with Bader charges (28 atoms, 7×7×7 k-mesh, spin-polarised): 2.3 min on 16 vCPUs (AMD EPYC)."]}}